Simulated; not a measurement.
{"formula": "Sr2Ga2Ge", "space_group": "C2/m", "property": "Bader charges", "method": {"name": "r²SCAN, with Bader's analysis of the density", "program": "our DFT code", "known_error": "In our tests on over 100 crystals, our DFT code's and VASP's mean charges of an element differed by 0.01 e in the median, and by about 0.3 e at most, in perchlorates, where our DFT code's match a calculation with all the electrons."}, "notes": ["Sites are numbered by element in the order of the structure's list, and are given only where an element's atoms differ by 0.05 e or more.", "A Bader charge is not an oxidation state: in a salt it's usually smaller, and in an alloy it also counts how the atoms share the space.", "Our own script averages the atoms' charges, and gives any maximum of the density on a bond between two like atoms of a non-metal or metalloid to those atoms.", "Electrons between the atoms, as in an electride, count as an atom's unless the density has a maximum there."], "values": {"mean_charges_e": {"Sr": 1.33, "Ga": -0.76, "Ge": -1.15}, "charges_of_unlike_sites_e": {"Sr1": 1.3, "Sr2": 1.36, "Ga1": -0.44, "Ga2": -1.07}, "mean_basin_volumes_Å3": {"Sr": 21.3, "Ga": 30.8, "Ge": 31.2}}, "structure": {"cell": {"a": 12.101, "b": 4.245, "c": 11.467, "beta": 113.13}, "sites": [["Sr", "4i", 0.1028, 0, 0.3972], ["Sr", "4i", 0.2879, 0, 0.8557], ["Ga", "4i", 0.0271, 0, 0.9099], ["Ga", "4i", 0.3825, 0, 0.384], ["Ge", "4i", 0.4317, 0, 0.1836]], "relaxed_in": "r²SCAN", "starting_structure": "a calculated one from the Alexandria database"}, "ground_state": {"method": "r²SCAN", "program": "our DFT code", "energy_above_hull_meV_per_atom": 83, "magnetic_order": "none"}, "run_times": {"this_property": ["Our DFT code, r²SCAN single point with Bader charges (10 atoms, 384 k-points): 20 s on 16 vCPUs (AMD EPYC)."]}}